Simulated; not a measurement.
{"formula": "MgTaF6", "space_group": "C2/m", "property": "dielectric response", "method": {"name": "r²SCAN finite displacements for the vibrations and the Born charges, by forces and Berry phases, and HSE06 perturbation theory for the electronic permittivity, at 0 K, in its magnetic order", "program": "dft", "known_error": "In our tests of this method on magnetic insulators in which HSE06 gave a value, most of them with a U, the electronic permittivity was typically 5% from the measured one (12 crystals, whose mean errors reached 10%), and the static one typically 7% (15, many measured at room temperature, whose mean errors reached 21%), but no tested crystal had a moment on a 4d or 5d metal."}, "notes": ["Perturbation theory here doesn't take r²SCAN with spin, so the electronic permittivity is HSE06's, on the same structure.", "The indices and the reflectance, at normal incidence, hold well below the gap and above the vibrations, and the polarisability is by Clausius and Mossotti's relation. A single permittivity is a mean over directions, and the single index and the reflectance follow from the mean electronic permittivity. The principal indices are listed lowest first, and the birefringence is their spread.", "Tensors have x along a and y in the plane of a and b, and a Born tensor is that of the atom at its site's listed position, with a row for each direction of the field. An element's sites are numbered in the structure's order.", "The listed frequencies are harmonic, at Γ and transverse, with each degenerate set given once, and a negative one is imaginary. Stability away from Γ wasn't calculated.", "The values leave out spin–orbit coupling.", "The remaining notes are on the crystal's structure and ground state.", "The magnetic orders were compared without spin–orbit coupling, which is strong on Ta, and can change which is lowest.", "r²SCAN can choose the wrong magnetic order, or give one to a crystal that really has none."], "caution": "Some of these results are doubtful; see the notes after them.", "values": {"static_permittivity": 5.4, "electronic_permittivity": 2.03, "ionic_permittivity": 3.37, "refractive_index": 1.43, "principal_refractive_indices": [1.424, 1.424, 1.427], "birefringence": 0.003, "reflectance_below_the_gap": 0.031, "electronic_polarisability_Å3_per_formula_unit": 7.09, "static_permittivity_tensor": [[5.08, 0, 0.29], [0, 5.45, 0], [0.29, 0, 5.66]], "electronic_permittivity_tensor": [[2.03, 0, 0], [0, 2.03, 0], [0, 0, 2.03]], "born_charges_e": [{"site": "Mg", "mean": 2.39, "tensor": [[2.35, 0, 0.21], [0, 2.43, 0], [-0.2, 0, 2.38]]}, {"site": "Ta", "mean": 4.2, "tensor": [[3.84, 0, 0.36], [0, 4.53, 0], [0.58, 0, 4.22]]}, {"site": "F1", "mean": -1.09, "tensor": [[-1.77, 0, -0.72], [0, -0.67, 0], [-0.52, 0, -0.85]]}, {"site": "F2", "mean": -1.1, "tensor": [[-0.66, -0.38, 0.22], [-0.27, -1.41, 0.65], [0.17, 0.71, -1.22]]}], "infrared_active_frequencies_cm-1": [120, 137, 167, 192, 239, 249, 356, 367, 371, 508, 539, 541], "permittivity_that_each_adds": [0.32, 0.54, 0.53, 0.0, 0.28, 0.44, 0.17, 0.12, 0.08, 0.3, 0.3, 0.28], "other_optical_frequencies_cm-1": [-23, 87, 125, 244, 268, 270, 446, 452, 671], "highest_polar_longitudinal_frequency_cm-1": 669}, "structure": {"cell": {"a": 8.987, "b": 5.749, "c": 5.218, "beta": 120.56}, "sites": [["Mg", "2a", 0, 0, 0], ["Ta", "2d", 0, 0.5, 0.5], ["F", "4i", 0.2453, 0, 0.3213], ["F", "8j", 0.0485, 0.2436, 0.7852]], "relaxed_in": "r²SCAN", "starting_structure": "a guess, made by putting other elements into a structure that a learned potential had relaxed, and scaling its cell"}, "ground_state": {"method": "r²SCAN", "program": "dft", "energy_above_hull_meV_per_atom": 74, "magnetic_order": "ferromagnetic", "kind_of_order_is_decided_in_this_method": false}, "notes_on_the_results": {"notes": ["Of the 3.37 that the ions add to the mean permittivity, 0.54 comes from the vibration at 137 cm⁻¹ (kinetic energy 92% F), 0.53 from that at 167 cm⁻¹ (67% F and 27% Ta) and 0.44 from that at 249 cm⁻¹ (79% F and 12% Ta).", "The lowest optical vibration's kinetic energy is 100% F, and the highest one's 100% F.", "The lowest frequency is too near zero to tell whether the crystal would distort, since for such a vibration a real one under 29 cm⁻¹ can't be told from an imaginary one.", "By site, the lowest vibration's kinetic energy is 100% F2.", "Where the gap without exact exchange is narrow or closed, as it is here, HSE06's electronic permittivity can be far off.", "Whether it has a gap depends on its magnetic state, since it is a metal in at least one other that was tried.", "The structure's symmetry forbids piezoelectricity.", "For comparison, the crystal was relaxed again and calculated wholly in PBEsol, with a U of 2.5 eV on Ta. Its volume there is 5.1% larger. Its gap on the k-mesh is then 1.62 eV. That gives a mean electronic permittivity of 2.10 and a static one of 5.37, with the lowest vibration at 12 cm⁻¹. That relaxation, and any run in PBEsol with phonons or Berry phases, count in this record's times, but not in its values.", "The remaining notes are on the crystal's structure and ground state.", "The crystal's relaxation began in space group Fm-3m with 8 atoms in the primitive cell, and didn't keep that symmetry.", "The magnetic order is undecided, since the lowest states are too close to rank with confidence.", "The gap depends on the order: in r²SCAN and on the same k-points, another state, with opposed spins and no net moment, has a gap that is 0.06 eV wider.", "Without a U, the gap in r²SCAN of a compound with moments on an open d shell can be several times too narrow."]}, "run_times": {"this_property": ["r²SCAN finite-difference Γ-point phonons with their ground state (8 atoms, 192 k-points, spin-polarised): 1.7 min on 16 vCPUs (Intel Xeon).", "r²SCAN single point with Berry-phase polarisation, 15 runs (8 atoms, 7×7×7 k-mesh, spin-polarised): 7 to 26 s each on 16 vCPUs, summing to 4.7 min.", "HSE06 single point (8 atoms, 72 k-points, spin-polarised): 29 s on 16 vCPUs (Intel Xeon).", "HSE06 DFPT permittivity and Born charges with their ground state (8 atoms, 72 k-points, further k-points of its own for the field's response, spin-polarised): 5.0 min on 16 vCPUs (Intel Xeon).", "PBEsol+U single point, 3 runs (spin-polarised): from 11 s to 35 s (both of those: 32 atoms, 24 k-points) on 4 vCPUs, summing to 63 s.", "PBEsol+U single point (32 atoms, 96 k-points, spin-polarised): 24 s on 16 vCPUs (Intel Xeon).", "PBEsol+U search for the lowest filling of the orbitals (32 atoms, 9 k-points, spin-polarised, light settings): 5.5 min on 4 vCPUs (Intel Xeon).", "PBEsol+U relaxation (32 atoms, 24 k-points, spin-polarised, 9 steps): 17 s on 16 vCPUs (AMD EPYC).", "PBEsol+U single point with band energies (8 atoms, 336 k-points, bands at 150 k-points, spin-polarised): 11 s on 16 vCPUs (Intel Xeon).", "PBEsol+U single point with band energies, 2 runs (8 atoms, 336 k-points, spin-polarised): 21 s (bands at 15 k-points) and 23 s (bands at 36 k-points) on 4 vCPUs (Intel Xeon).", "PBEsol+U DFPT Γ-point phonons, permittivity and Born charges with their ground state (8 atoms, 5×5×5 k-mesh, further k-points of its own for the field's response, spin-polarised): 47 s on 16 vCPUs (Intel Xeon).", "Together these used 4.1 vCPU-hours."]}}